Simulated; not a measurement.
{"formula": "SrSm2Al2O7", "space_group": "I4/mmm", "property": "phonon spectrum", "method": {"name": "harmonic phonons by finite displacements in r²SCAN", "program": "Our DFT code for the forces and phonopy 4.13 for the interpolation, with our own scripts for the force constants and sums", "known_error": "In our tests of r²SCAN on insulators without moments, the highest optical frequency at Γ, without any longitudinal shift, was typically 1.3% from the measured one (91 crystals) and the entropy at 298 K 1.2% (62), with nine in ten within about 6 and 4%, but one soft polar mode was 30% too low."}, "notes": ["The force constants are from frozen waves at 4 distinct wavevectors, on a superlattice that is at least 7 Å across.", "The LO–TO splitting is from Born charges and ε∞ found by perturbation theory in our DFT code with r²SCAN.", "The optical frequencies at Γ are without the shift of the longitudinal modes.", "On a superlattice under 10 Å across the displacements may be off by 5% or more, since it has few of the long waves on which they rest.", "The sums over the modes are given whether or not the crystal survives to each temperature, and leave out anharmonicity and thermal expansion.", "The sums also lack the part of the 4f electrons that are held in the core.", "An instability between the calculated wavevectors could be missed, as could a weak one to a uniform strain.", "The Debye temperature is that of a Debye spectrum with the same mean frequency, and can lie far from the usual one, which rests on the sound waves.", "The dispersion's lines are in the reciprocal axes of the conventional cell, and run from Γ up to the wave that doubles the primitive cell. A point with * is interpolated, which is least sure for the lowest branches, and can make a real mode imaginary. At ζ = 0 the longitudinal modes have their shift for that direction. On a superlattice under 10 Å across, a low mode with * can be off by half or more, as one was in our test of HfVGe.", "Wavevectors q are in the reciprocal axes of the conventional cell.", "Our tests of these vibrations against measurement had no crystal with a partly filled 4f shell in the core.", "The remaining notes are on the crystal's structure and ground state.", "Sm is calculated as trivalent, with its 4f electrons held in the core, so their moment and levels are left out. Its PAW file is pslibrary's, regenerated with an added f projector that was set by agreement with VASP.", "Sm's empty 4f level may really lie below the conduction band, and narrow the gap.", "The gap in r²SCAN is usually too narrow, unless a real 4f level lies inside it."], "values": {"has_imaginary_modes": false, "highest_frequency_cm-1": 798, "optical_frequencies_at_gamma_cm-1": [89, 89, 116, 116, 155, 184, 184, 194, 223, 223, 231, 279, 279, 327, 327, 327, 349, 349, 360, 360, 360, 455, 455, 460, 460, 465, 596, 638, 708, 708, 709, 709, 721], "highest_longitudinal_frequency_at_gamma_cm-1": 776, "frequencies_at_zone_boundary_cm-1": {"q = (1/2, 1/2, 0)": [45, 91, 92, 111, 128, 158, 158, 159, 167, 188, 208, 210, 216, 240, 265, 293, 305, 341, 341, 415, 424, 442, 457, 460, 479, 509, 511, 544, 545, 561, 562, 574, 584, 618, 784, 798], "q = (0, 0, 1)": [64, 64, 67, 67, 97, 115, 116, 116, 190, 190, 207, 207, 216, 240, 295, 295, 318, 318, 327, 347, 361, 361, 362, 456, 456, 460, 460, 465, 593, 608, 636, 708, 708, 709, 709, 768], "q = (1/2, 0, 1/2)": [104, 104, 121, 123, 127, 134, 158, 159, 183, 187, 238, 249, 257, 263, 317, 330, 336, 356, 371, 386, 414, 414, 423, 431, 434, 467, 479, 517, 529, 613, 614, 644, 696, 698, 715, 750]}, "dispersion_cm-1": {"(ζ, 0, 0)": {"ζ = 0": [0, 0, 0, 89, 89, 116, 117, 155, 184, 194, 223, 223, 231, 273, 279, 291, 327, 327, 327, 349, 349, 360, 360, 360, 455, 455, 460, 465, 594, 596, 638, 708, 708, 709, 721, 776], "ζ = 1/2*": [104, 104, 121, 123, 127, 134, 156, 161, 170, 211, 225, 238, 257, 275, 328, 330, 335, 336, 381, 386, 411, 416, 423, 431, 434, 460, 488, 511, 532, 609, 618, 644, 696, 698, 715, 750], "ζ = 1": [64, 64, 67, 67, 97, 115, 116, 116, 190, 190, 207, 207, 216, 240, 295, 295, 318, 318, 327, 347, 361, 361, 362, 456, 456, 460, 460, 465, 593, 608, 636, 708, 708, 709, 709, 768]}, "(ζ, ζ, 0)": {"ζ = 0": [0, 0, 0, 89, 89, 116, 117, 155, 184, 194, 223, 223, 231, 273, 279, 291, 327, 327, 327, 349, 349, 360, 360, 360, 455, 455, 460, 465, 594, 596, 638, 708, 708, 709, 721, 776], "ζ = 1/4*": [96, 104, 109, 111, 115, 140, 144, 150, 175, 188, 210, 248, 262, 279, 292, 316, 325, 336, 341, 349, 398, 423, 424, 434, 447, 471, 492, 510, 560, 578, 615, 633, 634, 640, 784, 792], "ζ = 1/2": [45, 91, 92, 111, 128, 158, 158, 159, 167, 188, 208, 210, 216, 240, 265, 293, 305, 341, 341, 415, 424, 442, 457, 460, 479, 509, 511, 544, 545, 561, 562, 574, 584, 618, 784, 798]}, "(0, 0, ζ)": {"ζ = 0": [0, 0, 0, 89, 89, 116, 116, 181, 184, 184, 194, 223, 223, 238, 279, 279, 327, 327, 327, 349, 360, 360, 360, 455, 455, 460, 460, 465, 592, 607, 638, 708, 708, 709, 709, 768], "ζ = 1/2*": [36, 36, 54, 83, 83, 116, 116, 152, 186, 186, 210, 215, 215, 238, 287, 287, 323, 323, 327, 348, 360, 360, 361, 455, 455, 460, 460, 465, 593, 608, 637, 708, 708, 709, 709, 768], "ζ = 1": [64, 64, 67, 67, 97, 115, 116, 116, 190, 190, 207, 207, 216, 240, 295, 295, 318, 318, 327, 347, 361, 361, 362, 456, 456, 460, 460, 465, 593, 608, 636, 708, 708, 709, 709, 768]}}, "density_of_states": {"bin_width_cm-1": 40, "percent_of_modes": [0, 1, 10, 10, 6, 5, 7, 6, 8, 6, 5, 8, 5, 2, 5, 6, 2, 2, 1, 4]}, "mean_frequency_cm-1": 364, "mean_frequency_by_element_cm-1": {"Sr": 149, "Sm": 146, "Al": 436, "O": 437}, "debye_temperature_of_the_mean_frequency_K": 698, "widest_gap_cm-1": 0, "zero_point_energy_meV_per_atom": 67.7, "vibrational_free_energy_meV_per_atom": {"50 K": 68, "100 K": 66, "200 K": 58, "298 K": 42, "600 K": -43, "1000 K": -210}, "vibrational_entropy_J_per_K_mol_atoms": {"50 K": 1.1, "100 K": 4.5, "200 K": 12.1, "298 K": 18.9, "600 K": 33.8, "1000 K": 45.9}, "isochoric_heat_capacity_J_per_K_mol_atoms": {"50 K": 2.7, "100 K": 7.5, "200 K": 14.9, "298 K": 18.9, "600 K": 23.1, "1000 K": 24.2}, "isochoric_specific_heat_at_298_K_J_per_g_K": 0.409, "mean_on_site_force_constant_N_per_m": {"Sr": 135, "Sm": 243, "Al": 338, "O": 210}, "rms_displacement_along_one_axis_at_298_K_Å": {"Sr": 0.07, "Sm": 0.061, "Al": 0.059, "O": 0.076}, "rms_displacement_along_one_axis_at_0_K_Å": {"Sr": 0.038, "Sm": 0.03, "Al": 0.042, "O": 0.055}, "rms_displacement_by_axis_at_298_K_Å": {"Sr": {"c": 0.073, "perpendicular to c": 0.068}, "Sm": {"c": 0.052, "perpendicular to c": 0.066}, "Al": {"c": 0.07, "perpendicular to c": 0.053}, "O": {"c": 0.075, "perpendicular to c": 0.077}}}, "measured": ["Measured on SrSm2Al2O7 (alloy, I4/mmm): Debye temperature 598 K (94.8% dense, from elastic constants, from ultrasonic sound velocities)."], "structure": {"cell": {"a": 3.71, "c": 19.926}, "sites": [["Sr", "2a", 0, 0, 0], ["Sm", "4e", 0, 0, 0.1811], ["Al", "4e", 0, 0, 0.4065], ["O", "2b", 0, 0, 0.5], ["O", "4e", 0, 0, 0.2973], ["O", "8g", 0, 0.5, 0.103]], "relaxed_in": "r²SCAN", "starting_structure": "a calculated one from the Open Quantum Materials Database"}, "ground_state": {"method": "r²SCAN", "program": "our DFT code", "energy_above_hull_meV_per_atom": 0, "magnetic_order_without_4f_moments": "none"}, "notes_on_the_results": {"notes": ["The zone's boundary is listed only where a wave doubles the cell. The softest mode there has 52% of its kinetic energy on O and 44% on Sm, and moves the atoms mostly perpendicular to c. O moves furthest.", "The spectrum has no gap wider than 6 cm⁻¹."]}, "run_times": {"this_property": ["Our DFT code, r²SCAN single point, 38 runs: from 7 s (12 atoms, 72 k-points) to 35 s (24 atoms, 36 k-points) on 4 vCPUs, summing to 16 min.", "Our DFT code, r²SCAN DFPT permittivity and Born charges with their ground state (12 atoms, 72 k-points, 72-point k-mesh for the field's response in a reduced basis, 400-point k-mesh for the sum of the electric susceptibility): 2.2 min on 4 vCPUs (AMD EPYC).", "phonopy, phonon spectrum and thermal properties from given force constants (12 atoms): 5 s on 4 vCPUs (AMD EPYC).", "phonopy, phonon density of states from given force constants (12 atoms): 3 s on 4 vCPUs (AMD EPYC).", "phonopy, phonon dispersion from given force constants (12 atoms): 2 s on 4 vCPUs (AMD EPYC).", "Together these used 74 vCPU-minutes."]}}